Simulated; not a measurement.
{"formula": "AgZnVO4", "space_group": "I-4", "property": "point defect", "of": {"defect": "F on O's site"}, "method": {"name": "HSE06 supercell at one k-point, with the atoms held where r²SCAN left them after a search in PBEsol, and corrected for its size", "program": "VASP 6.6.1, with our DFT code for the band gap and the permittivities, and pydefect 0.10.1 for the correction"}, "notes": ["Charges from +1 to −1 were calculated, in a supercell of 56 atoms whose images lie 10.2 Å apart. There, at one mean-value k-point, away from Γ, VASP relaxed twelve defect structures with PBEsol, and then, with r²SCAN, the best at each charge that the defect held. A relaxation stops, often at its first step in the second functional, once it is predicted to gain under 4 meV more in the first or 8 meV in the second, and that gain is counted. One that runs out of steps may have up to 50 meV left. The size correction (after Kumagai and Oba) uses a static permittivity of 7.2 to 9.7 by axis.", "Only the nearest neighbours are listed, so longer bonds may be left out.", "In such a compound of V, HSE06's gap may be too wide as well as too narrow, and the levels' depths err with it.", "The remaining notes are on the crystal's structure and ground state.", "r²SCAN puts Cu's and Ag's filled d levels too high, so such a compound's gap is typically 0.8 to 1.5 eV too narrow, and can close."], "caution": "Some of these results are doubtful; see the notes after them.", "values": {"host_band_gap_eV": 3.77, "stable_charges": [1, 0], "transition_levels": [{"charges": "+1/0", "above_valence_band_eV": 2.22, "below_conduction_band_eV": 1.55}]}, "structure": {"cell": {"a": 5.113, "c": 8.162}, "sites": [["Ag", "2a", 0, 0, 0], ["Zn", "2b", 0, 0, 0.5], ["V", "2c", 0, 0.5, 0.25], ["O", "8g", 0.1582, 0.2746, 0.3704]], "relaxed_in": "r²SCAN", "starting_structure": "a calculated one from the Alexandria database"}, "ground_state": {"method": "r²SCAN", "program": "our DFT code", "energy_above_hull_meV_per_atom": 19, "magnetic_order": "none"}, "notes_on_the_results": {"notes": ["VASP then ran HSE06 on three of the defect's structures and on the perfect cell, with the atoms held. Those are the states that were stable in r²SCAN or might become so, and the hybrid hasn't tested any other charge. The valence-band top is the perfect cell's highest level, moved by r²SCAN's step from its k-point to the true top, and the gap of 3.8 eV is HSE06's by our DFT code.", "As the Fermi level rises through the gap, the defect's charge goes from +1 to 0. (+1/0) lies 2.22 eV above the valence-band top and 1.55 eV below the conduction-band bottom. No negative state was found to be stable in the gap (though the crossing (0/−1) lies only 0.42 eV inside the conduction band).", "Counting from the valence-band top, the study from r²SCAN's energies, in the same gap, has (+1/0) at 2.59 eV; (0/−1) at 3.57 eV.", "At a charge of +1, it has 1 V at 1.82 Å and 1 Zn at 2.12 Å, where O had 1 V at 1.72 Å and 1 Zn at 1.94 Å. At a charge of 0, with one unpaired electron and 92% of the atoms' spin on one V, it has 1 V at 1.90 Å and 1 Zn at 2.02 Å, where O had 1 V at 1.72 Å and 1 Zn at 1.94 Å.", "At a charge of −1, HSE06 leaves a force of 0.7 eV/Å, net of any in the perfect cell, on an atom of a localised state that misses being stable by 0.42 eV, so that state might gain up to some tenths of an eV by relaxing."], "on_the_method": {"known_error": "Twenty donors' levels were 0.13 eV from measured ones on average, but the eight deeper than 0.1 eV were 0.3 off and the worst 1.2."}}, "run_times": {"this_property": ["Our DFT code, r²SCAN single point (7 atoms, 5×5×5 k-mesh): 8 s on 4 vCPUs (Intel Xeon).", "Our DFT code, HSE06 single point with band energies (7 atoms, 5×5×5 k-mesh, bands at 3 k-points): 27 s on 16 vCPUs (AMD EPYC).", "Our DFT code, r²SCAN single point with band energies (7 atoms, 6×6×6 k-mesh, bands at 4 k-points): 11 s on 4 vCPUs (Intel Xeon).", "Our DFT code, r²SCAN DFPT Γ-point phonons, permittivity and Born charges with their ground state (7 atoms, 128 k-points, further k-points of its own for the field's response): 17 s on 16 vCPUs (AMD EPYC).", "pydefect, finite-size charge corrections, 13 runs: 2 to 4 s each on 4 vCPUs, summing to 33 s.", "Its runs, timed or not, include those on the perfect crystal, and the semilocal search for the defect's structures."]}}